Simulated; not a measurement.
{"formula": "C14H22Cu3O16S2", "space_group": "P-1", "property": "band gap", "method": {"name": "HSE06, without phonons or spin–orbit coupling", "program": "dft", "known_error": "In our tests on nine magnetic oxides of copper, HSE06's gap was always wider than the measured one, by 1.4 eV on average."}, "notes": ["Whether the gap is direct is judged in the zone of the magnetic cell, which is twice as large as the crystal's primitive cell and folds its bands.", "Excitations within a partly filled d shell can absorb light far below this gap.", "The remaining notes are on the crystal's structure and ground state.", "r²SCAN binds monovalent Cu in oxides too weakly against divalent Cu and the metal, by about 0.1 eV for each Cu atom in our test against measurement. So it makes Cu₂O unstable against CuO and Cu, though the real one is stable.", "r²SCAN+rVV10 can choose the wrong magnetic order, or give one to a crystal that really has none."], "structure": {"cell": {"a": 5.564, "b": 8.831, "c": 11.971, "alpha": 86.23, "beta": 75.62, "gamma": 78.02}, "sites": [["Cu", "1a", 0, 0, 0], ["Cu", "2i", 0.4456, 0.0932, 0.1069], ["H", "2i", 0.0353, 0.9978, 0.3677], ["H", "2i", 0.0476, 0.3172, 0.1681], ["H", "2i", 0.0915, 0.2335, 0.5021], ["H", "2i", 0.1119, 0.2777, 0.7026], ["H", "2i", 0.1497, 0.8131, 0.6287], ["H", "2i", 0.2473, 0.6902, 0.9556], ["H", "2i", 0.299, 0.9664, 0.5647], ["H", "2i", 0.2839, 0.7037, 0.0804], ["H", "2i", 0.2895, 0.182, 0.9271], ["H", "2i", 0.2918, 0.384, 0.1617], ["H", "2i", 0.3292, 0.3623, 0.3396], ["C", "2i", 0.1512, 0.9358, 0.6356], ["C", "2i", 0.206, 0.954, 0.7503], ["C", "2i", 0.2079, 0.3107, 0.5171], ["C", "2i", 0.2205, 0.3339, 0.6302], ["C", "2i", 0.3406, 0.3846, 0.4255], ["C", "2i", 0.3686, 0.4313, 0.6495], ["C", "2i", 0.4917, 0.4876, 0.4426], ["O", "2i", 0.0168, 0.9786, 0.8359], ["O", "2i", 0.2128, 0.3582, 0.8655], ["O", "2i", 0.2266, 0.2886, 0.1712], ["O", "2i", 0.2618, 0.6236, 0.8174], ["O", "2i", 0.2697, 0.7616, 0.0092], ["O", "2i", 0.3104, 0.084, 0.9712], ["O", "2i", 0.3657, 0.5768, 0.1954], ["O", "2i", 0.4349, 0.9389, 0.7537], ["S", "2i", 0.3704, 0.4579, 0.7948]], "relaxed_in": "r²SCAN+rVV10", "starting_structure": "a measured one from the Crystallography Open Database"}, "values": {"band_gap_eV": 3.75, "gap_type": "direct", "least_direct_gap_eV": 3.75, "sizes_of_the_largest_moments_within_atomic_spheres_μB": {"Cu": 0.78}}, "ground_state": {"method": "r²SCAN+rVV10", "program": "dft", "energy_above_hull_meV_per_atom": 164, "band_gap_eV": 1.47, "magnetic_order": "antiferromagnetic"}, "run_times": {"this_property": ["HSE06 single point with band energies (114 atoms, 6 k-points, bands at 2 k-points, spin-polarised): 83 s on 32 vCPUs (AMD EPYC)."]}}